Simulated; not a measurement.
{"formula": "Ca2RhNbO6", "space_group": "P2_1/c", "property": "effective masses", "method": {"name": "r²SCAN without spin–orbit coupling or phonons, as the bare bands' conductivity masses, averaged over each edge's carriers at 300 K", "program": "The DFT code and BoltzTraP2 26.3.1"}, "notes": ["A carrier's mass is the harmonic mean over directions.", "The distance to the next band is the least at one k-point, among the states within 0.1 eV of the edge.", "Coordinates of k are in the reciprocal axes of the conventional cell.", "The remaining notes are on the crystal's structure and ground state.", "In our tests on compounds of Rh, Ir, Pd, Pt or Au with oxygen or a halogen, the gap in r²SCAN was typically 30 to 50% narrower than HSE06's, which may itself be too wide."], "caution": "Some of these results are doubtful; see the notes after them.", "values": {"electron_mass_mₑ": 0.63, "electron_masses_by_direction_mₑ": {"at 6° from the normal to the ab plane": 0.48, "along b": 0.73, "at 6° from a": 0.76}, "electron_density_of_states_mass_mₑ": 1.4, "effective_density_of_conduction_states_at_300_K_per_cm3": 4.1e+19, "conduction_bottom_at": "Γ", "distance_to_the_next_conduction_band_eV": 0.0, "hole_mass_mₑ": 4.4, "hole_masses_by_direction_mₑ": {"normal to the ab plane": 3.7, "along b": 4.7, "along a": 5.1}, "hole_density_of_states_mass_mₑ": 13, "effective_density_of_valence_states_at_300_K_per_cm3": 1.1e+21, "valence_top_at": "near k = (0.39, 0.4, −0.37)", "distance_to_the_next_valence_band_eV": 0.0}, "structure": {"cell": {"a": 5.419, "b": 5.578, "c": 9.404, "beta": 124.6}, "sites": [["Ca", "4e", 0.2341, 0.0534, 0.7476], ["Rh", "2a", 0, 0, 0], ["Nb", "2d", 0.5, 0, 0.5], ["O", "4e", 0.1598, 0.2, 0.455], ["O", "4e", 0.2523, 0.7093, 0.4504], ["O", "4e", 0.3456, 0.0276, 0.253]], "relaxed_in": "r²SCAN", "starting_structure": "a calculated one from the Alexandria database"}, "ground_state": {"method": "r²SCAN", "program": "dft", "energy_above_hull_meV_per_atom": 0, "magnetic_order": "none"}, "notes_on_the_results": {"notes": ["HSE06 puts the valence top at zone-boundary point k = (0.5, 0.5, −0.5), so the holes' masses may differ from these.", "The gap of these bands, 1.36 eV, is well under HSE06's with spin–orbit coupling, 2.66, but HSE06 can overstate the gaps of such compounds, so either may be the nearer."], "on_the_method": {"known_error": "We have no test on bands as narrow as its holes', whose masses depend strongly on the functional, and whose real carriers often hop as small polarons."}}, "run_times": {"this_property": ["r²SCAN single point with band energies, 6 runs (20 atoms, 36 k-points): from 7 s (bands at 74 k-points) to 24 s (bands at 320 k-points) on 16 vCPUs (AMD EPYC), summing to 94 s.", "r²SCAN single point with band energies (20 atoms, 36 k-points, bands at 1 k-point): 11 s on 4 vCPUs (AMD EPYC).", "BoltzTraP2, band interpolation and Boltzmann transport (20 atoms, 9 bands, 635 irreducible k-points): 26 s on 4 vCPUs (AMD EPYC).", "Together these used 28 vCPU-minutes."]}}